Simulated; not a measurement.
{"formula": "C5H7Cl3N2O", "space_group": "P2_1/c", "property": "relaxed structure and formation energy", "method": {"name": "r²SCAN+rVV10", "program": "dft", "known_error": "On molecular and organic crystals with hydrogen in our tests, none with a Hubbard U, it put 14 formation energies 0.1 eV per atom below their measured enthalpies, and made volumes 5% too small, on average. Its competing phases and elements may have used any of our builds. Put on one zero, their energies agreed within 0.13 meV per atom in nine of ten, but about one magnetic run in fifty ended in another state."}, "notes": ["The hull is built from a list of measured and predicted phases of these elements, in the same method. Most of those were relaxed by a learned potential and then loosely by DFT, which in a few left the potential's cell as it was.", "The formation energy leaves out zero-point energy, which matters with so much hydrogen, and in our tests those of compounds rich in N–H bonds lay 0.06 to 0.19 eV per atom below their measured enthalpies.", "The cohesive energy is relative to free atoms, and not to free molecules.", "An organic compound can lie far above the hull and still keep, since its bonds change only over high barriers.", "The groups are judged by their atoms' distances, and leave out bonds to metals.", "A label such as C1 counts that element's sites, in the structure's order.", "The formation energy is relative to graphite, H₂ molecules, O₂ molecules, N₂ molecules and Cl₂ molecules.", "Our list of phases has no other structure of this formula, so none was compared.", "In a crystal of molecules, the gap in r²SCAN+rVV10 was typically 35 to 45% narrower than by G₀W₀ in our tests."], "values": {"formation_energy_eV_per_atom": -0.378, "energy_above_hull_meV_per_atom": 178, "cohesive_energy_eV_per_atom": 4.34, "band_gap_eV": 2.64, "gap_is_direct": true, "least_direct_gap_eV": 2.64, "density_g_per_cm3": 1.7, "volume_Å3_per_atom": 11.78, "magnetic_order": "none", "covalent_groups_of_non_metals_per_formula_unit": {"C5H5Cl2N2": 1, "H2O": 1}, "dimensions_of_bonding": 0, "is_polar": false, "nearest_neighbours_Å": {"H–O": 0.98, "H–N": 1.02, "C–H": 1.08, "C–N": 1.32, "C–C": 1.37, "C–Cl": 1.71, "H–Cl": 2.12}, "neighbours": {"C1": "1 H at 1.09 Å and 2 C at 1.37 and 1.40 Å (C–C–C 119°)", "C2": "2 N at 1.32 and 1.35 Å and 1 C at 1.42 Å", "C3 and C4": "2 C at 1.37 to 1.42 Å (120 to 121° apart) and 1 Cl at 1.71 to 1.72 Å", "C5": "1 H at 1.08 Å, 1 N at 1.35 Å and 1 C at 1.37 Å (N–C–C 119°)", "H1 and H5": "1 C at 1.08 to 1.09 Å", "H2": "1 N at 1.02 Å, facing 1 Cl at 2.41 Å (N–H···Cl 146°)", "H3": "1 N at 1.04 Å, facing 1 Cl at 2.12 Å (N–H···Cl 160°)", "H4": "1 N at 1.03 Å, facing 1 O at 1.82 Å (N–H···O 164°)", "H6 and H7": "1 O at 0.98 Å, facing 1 Cl at 2.12 to 2.20 Å (O–H···Cl 166 to 177°)", "O": "2 H at 0.98 Å (105° apart)", "N1": "1 H at 1.04 Å and 2 C at 1.35 Å (C–N–C 125°)", "N2": "2 H at 1.02 and 1.03 Å (119° apart) and 1 C at 1.32 Å", "Cl1": "2 H at 2.12 Å (77° apart)", "Cl2 and Cl3": "1 C at 1.71 to 1.72 Å"}, "lowest_mixture_of_other_formulas": [{"formula": "NH4Cl", "space_group": "P-43m", "share_of_atoms": 0.583, "formation_energy_eV_per_atom": -0.706, "structure_is_from": "the Materials Project"}, {"formula": "C", "share_of_atoms": 0.227}, {"formula": "C2Cl6", "space_group": "Pnma", "share_of_atoms": 0.093, "formation_energy_eV_per_atom": -0.301, "structure_is_from": "the Materials Project"}, {"formula": "CO2", "space_group": "Pa-3", "share_of_atoms": 0.083, "formation_energy_eV_per_atom": -1.384, "structure_is_from": "the Materials Project"}, {"formula": "N2", "space_group": "P4_2/mnm", "share_of_atoms": 0.014, "formation_energy_eV_per_atom": -0.047, "structure_is_from": "the Materials Project"}], "energy_above_that_mixture_meV_per_atom": 178}, "measured": ["Measured at 153 K: a = 6.761 Å, b = 16.889 Å, c = 7.771 Å and β = 92.44° (Anagnostis and Turnbull, Acta Crystallographica C, 1998; COD 2007229). The relaxed volume is 4.3% smaller. In the measured cell, the relaxed fractional coordinates put every atom but H within 0.17 Å of its measured place, and every H within 0.27 Å. A measured place of H is often rough, above all where it was found with X-rays, which hardly see H and put it too near the atom that it is bonded to.", "Measured: volume 12.31 Å³/atom (153 K, diffraction)."], "structure": {"cell": {"a": 6.57, "b": 16.8, "c": 7.71, "beta": 94.55}, "sites": [["C", "4e", 0.0197, 0.0219, 0.2309], ["C", "4e", 0.0433, 0.1656, 0.2553], ["C", "4e", 0.1183, 0.0915, 0.199], ["C", "4e", 0.1564, 0.5238, 0.1773], ["C", "4e", 0.2272, 0.5949, 0.1209], ["H", "4e", 0.0793, 0.5343, 0.6869], ["H", "4e", 0.0568, 0.2148, 0.7707], ["H", "4e", 0.1835, 0.7166, 0.1183], ["H", "4e", 0.2558, 0.2426, 0.1628], ["H", "4e", 0.3614, 0.6022, 0.0501], ["H", "4e", 0.432, 0.7009, 0.8335], ["H", "4e", 0.4531, 0.7376, 0.4839], ["O", "4e", 0.4775, 0.2174, 0.5658], ["N", "4e", 0.1259, 0.6623, 0.1553], ["N", "4e", 0.1247, 0.2359, 0.2255], ["Cl", "4e", 0.2446, 0.6598, 0.6149], ["Cl", "4e", 0.2804, 0.0633, 0.6329], ["Cl", "4e", 0.334, 0.0919, 0.0876]], "relaxed_in": "r²SCAN+rVV10", "before_relaxation": {"source": "a measured one from the Crystallography Open Database", "space_group": "P2_1/c", "cell": {"a": 6.761, "b": 16.889, "c": 7.771, "beta": 92.44}, "sites": [["C", "4e", 0.0242, 0.0213, 0.2333], ["C", "4e", 0.0486, 0.1635, 0.262], ["C", "4e", 0.1222, 0.0899, 0.2043], ["C", "4e", 0.1513, 0.5237, 0.1772], ["C", "4e", 0.2217, 0.5934, 0.1208], ["H", "4e", 0.0765, 0.5287, 0.6982], ["H", "4e", 0.0779, 0.228, 0.7771], ["H", "4e", 0.1618, 0.7051, 0.1176], ["H", "4e", 0.2434, 0.2378, 0.1867], ["H", "4e", 0.3369, 0.5988, 0.0602], ["H", "4e", 0.4398, 0.7034, 0.8422], ["H", "4e", 0.4471, 0.7468, 0.4588], ["O", "4e", 0.49, 0.2176, 0.5848], ["N", "4e", 0.1195, 0.6606, 0.1521], ["N", "4e", 0.1324, 0.2333, 0.236], ["Cl", "4e", 0.2301, 0.6623, 0.6046], ["Cl", "4e", 0.277, 0.0632, 0.6369], ["Cl", "4e", 0.3385, 0.0906, 0.0955]]}}, "notes_on_the_results": {"notes": ["DFT reaches this structure both by itself and after a learned potential has taken the relaxation's first steps. No distortion of lower symmetry was looked for, except any that an order of spins or orbitals brings, so the crystal may be unstable against one.", "The strongest bonds, judged by their lengths, form separate C₅H₅N₂Cl₂ and H₂O groups and single Cl atoms, and the shortest contact between those is H–O at 1.82 Å. Between atoms other than H it is O–N at 2.82 Å.", "No moments survive from a start with parallel spins.", "The band gap is direct, at a point near k = (0, 0, 0.43). Here k is in the reciprocal axes of the conventional cell."]}, "run_times": {"relaxation_and_ground_state": ["The learned potential PET-MAD, first guess at the structure, which DFT may not use (72 atoms): 31 s on 4 vCPUs (AMD EPYC).", "r²SCAN+rVV10 single point, 2 runs (72 atoms, 12 k-points, spin-polarised): 25 to 27 s each on 16 vCPUs (Intel Xeon).", "r²SCAN+rVV10 relaxation, 5 runs (72 atoms): from 14 s (8 k-points, 7 steps) to 49 s (12 k-points, 12 steps) on 16 vCPUs, summing to 2.8 min.", "r²SCAN+rVV10 single point with band energies, 3 runs (72 atoms, 12 k-points): from 31 s (bands at 23 k-points) to 44 s (bands at 40 k-points) on 16 vCPUs (Intel Xeon), summing to 2.0 min.", "Together these used 91 vCPU-minutes."]}}